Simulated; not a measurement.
{"formula": "Mo3Te4Se2", "space_group": "P-6m2", "property": "electric field gradients and quadrupole couplings", "method": {"name": "r²SCAN+rVV10", "program": "dft", "known_error": "In our tests on 74 crystals, 83 quadrupole couplings of various elements lay typically 10% from the measured ones, and within 25% four times in five, though small ones can be far off."}, "notes": ["The gradients are for atoms at rest. Vzz is the tensor's principal value of largest size. A coupling is the size of eQVzz/h, for the isotope's tabulated quadrupole moment Q (Stone, IAEA, INDC(NDS)-0833, 2021). A site's number counts its element's sites in the structure's order.", "Spin–orbit coupling is left out, which can move the gradients at and beside Te. In our tests it moved some heavy elements' by next to nothing, and Bi's in Bi₂Se₃ by over half.", "The remaining notes are on the crystal's structure and ground state.", "With spin–orbit coupling a gap in r²SCAN+rVV10 is usually too narrow, so it needn't be nearer the real one than the gap without."], "caution": "The crystal's structure or ground state is in some doubt; see the notes after the results.", "values": {"sites": {"Mo1": {"Vzz_1e21_V_per_m2": -9.0, "asymmetry": 0.0, "Vzz_axis": "along c", "isotope": "95Mo", "quadrupole_coupling_size_MHz": 4.79, "highest_NQR_line_MHz": 1.44}, "Mo2": {"Vzz_1e21_V_per_m2": -5.38, "asymmetry": 0.0, "Vzz_axis": "along c", "isotope": "95Mo", "quadrupole_coupling_size_MHz": 2.86, "highest_NQR_line_MHz": 0.858}, "Te1": {"Vzz_1e21_V_per_m2": -19.6, "asymmetry": 0.0}, "Te2": {"Vzz_1e21_V_per_m2": -20.3, "asymmetry": 0.0}, "Se": {"Vzz_1e21_V_per_m2": -11.3, "asymmetry": 0.0}}}, "structure": {"cell": {"a": 3.457, "c": 21.454}, "sites": [["Mo", "1a", 0, 0, 0], ["Mo", "2h", "1/3", "2/3", 0.3162], ["Te", "2g", 0, 0, 0.2311], ["Te", "2g", 0, 0, 0.4014], ["Se", "2h", "1/3", "2/3", 0.0751]], "relaxed_in": "r²SCAN+rVV10", "starting_structure": "a calculated one from the Alexandria database"}, "ground_state": {"method": "r²SCAN+rVV10", "program": "dft", "energy_above_hull_meV_per_atom": 39, "magnetic_order": "none"}, "notes_on_the_results": {"notes": ["By Löwdin's projections, Mo1's d orbitals hold 5.18 electrons, and dxy + dx²−y² − (dxz + dyz)/2 − dz² is −0.05, with z along the axis of Vzz; Mo2's d orbitals hold 5.49 electrons, and dxy + dx²−y² − (dxz + dyz)/2 − dz² is +0.03, with z along the axis of Vzz. These counts move charge from anions to cations, so they compare only between sites with like neighbours, and to about 0.03 electron. A positive imbalance makes Vzz more positive, but uneven p orbitals, which aren't counted, often outweigh it.", "The remaining notes are on the crystal's structure and ground state.", "In r²SCAN+rVV10, a gap as narrow as this crystal's is often half the real one, or less."]}, "run_times": {"this_property": ["r²SCAN+rVV10 single point with electric field gradients (9 atoms, 242 k-points): 23 s on 4 vCPUs (AMD EPYC).", "r²SCAN+rVV10 single point (9 atoms, 242 k-points): 31 s on 4 vCPUs (AMD EPYC).", "Together these used 3.6 vCPU-minutes."]}}